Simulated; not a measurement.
{"formula": "HfTiMoPd", "space_group": "P4mm", "property": "relaxed structure and formation energy", "method": {"name": "r²SCAN", "program": "dft", "known_error": "On alloys and other crystals with few anions or none in our tests, it missed measured formation enthalpies by 0.05 eV per atom and volumes by 1.5% on average. Its competing phases and elements may have used any of our builds. Put on one zero, their energies agreed within 0.13 meV per atom in nine of ten, but about one magnetic run in fifty ended in another state."}, "notes": ["A learned potential took the relaxation's first steps, and DFT finished it. No distortion of lower symmetry was looked for, except any that an order of spins or orbitals brings, so the crystal may be unstable against one.", "The values with spin–orbit coupling rest on a further run, with no atom moved. All the others leave it out.", "The hull is built from a list of measured and predicted phases of these elements, in the same method. Most of those were relaxed by a learned potential and then loosely by DFT, which in a few left the potential's cell as it was.", "In our tests the cohesive energies of 22 transition metals missed by 0.4 eV per atom on average, and a compound carries its elements' errors in proportion.", "The states at the Fermi level are averaged over about 0.1 eV.", "Our list of phases has no other structure of this formula, so none was compared."], "structure": {"cell": {"a": 3.249, "c": 6.393}, "sites": [["Hf", "1a", 0, 0, 0], ["Ti", "1a", 0, 0, 0.4792], ["Mo", "1b", 0.5, 0.5, 0.2575], ["Pd", "1b", 0.5, 0.5, 0.7377]], "relaxed_in": "r²SCAN", "before_relaxation": {"source": "a calculated one from the Alexandria database", "space_group": "P4mm", "cell": {"a": 3.26, "c": 6.433}, "sites": [["Hf", "1a", 0, 0, 0], ["Ti", "1a", 0, 0, 0.4763], ["Mo", "1b", 0.5, 0.5, 0.2561], ["Pd", "1b", 0.5, 0.5, 0.736]]}}, "values": {"formation_energy_eV_per_atom": -0.43, "energy_above_hull_meV_per_atom": 12, "cohesive_energy_eV_per_atom": 5.62, "band_gap_eV": 0.0, "states_at_fermi_level_per_eV_per_atom": 0.6, "unenhanced_sommerfeld_coefficient_mJ_per_K2_per_mol_of_atoms": 1.41, "density_g_per_cm3": 10.55, "volume_Å3_per_atom": 16.87, "magnetic_order": "none", "formation_energy_with_spin_orbit_eV_per_atom": -0.431, "band_gap_with_spin_orbit_eV": 0.0, "states_at_fermi_level_with_spin_orbit_per_eV_per_atom": 0.6, "dimensions_of_bonding": 3, "is_polar": true, "nearest_neighbours_Å": {"Ti–Mo": 2.7, "Hf–Mo": 2.83, "Ti–Pd": 2.83}, "neighbours": {"Hf": "4 Mo at 2.83 Å, 4 Pd at 2.84 Å, 2 Ti at 3.06 and 3.33 Å and 4 Hf at 3.25 Å", "Ti": "4 Mo at 2.70 Å, 4 Pd at 2.83 Å, 2 Hf at 3.06 and 3.33 Å and 4 Ti at 3.25 Å", "Mo": "4 Ti at 2.70 Å, 4 Hf at 2.83 Å, 2 Pd at 3.07 and 3.32 Å and 4 Mo at 3.25 Å", "Pd": "4 Ti at 2.83 Å, 4 Hf at 2.84 Å, 2 Mo at 3.07 and 3.32 Å and 4 Pd at 3.25 Å"}, "lowest_mixture_of_other_formulas": [{"formula": "Hf2MoPd", "space_group": "P4/mmm", "share_of_atoms": 0.5, "formation_energy_eV_per_atom": -0.454, "structure_is_from": "OQMD"}, {"formula": "Ti2MoPd", "space_group": "P4/mmm", "share_of_atoms": 0.5, "formation_energy_eV_per_atom": -0.43, "structure_is_from": "OQMD"}], "energy_above_that_mixture_meV_per_atom": 12}, "notes_on_the_results": {"notes": ["The formation energy is relative to hcp Hf, ω-Ti (lower in r²SCAN than its usual form), bcc Mo and fcc Pd (ferromagnetic in r²SCAN, unlike the real metal; the moments lower that metal by about 10 meV per Pd atom).", "No lower state came from starting with parallel or opposed spins."]}, "run_times": {"relaxation_and_ground_state": ["The learned potential PET-MAD, first guess at the structure, which DFT may not use (4 atoms): 11 s on 4 vCPUs (AMD EPYC).", "r²SCAN single point, 10 runs: from 8 s (4 atoms, 486 k-points, light settings) to 24 s (8 atoms, 256 k-points, spin-polarised, light settings) on 4 vCPUs (AMD EPYC), summing to 2.2 min.", "r²SCAN relaxation (4 atoms, 512 k-points, 5 steps): 15 s on 4 vCPUs (AMD EPYC).", "r²SCAN relaxation (4 atoms, 3,150 k-points, 6 steps): 18 s on 16 vCPUs (AMD EPYC).", "r²SCAN single point with band energies (4 atoms, 648 k-points, bands at 277 k-points): 13 s on 4 vCPUs (AMD EPYC).", "r²SCAN single point with density of states (4 atoms, 1,944 k-points): 17 s on 4 vCPUs (AMD EPYC).", "r²SCAN+SOC single point with density of states (4 atoms, 1,944 k-points): 20 s on 16 vCPUs (AMD EPYC).", "Together these used 23 vCPU-minutes."]}}